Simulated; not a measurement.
{"formula": "EuTiO3Cl", "space_group": "C2/m", "property": "magnetic ground state among collinear orders", "method": {"name": "r²SCAN", "program": "dft", "known_error": "On compounds whose moments are Eu's in our tests, it told rightly whether a magnet has a net moment or is an antiferromagnet in 40 of 65, gave a net moment to 25 of the 51 antiferromagnets, and gave moments to all 6 that have no magnetic order. Its competing phases and elements may have used one too. Put on one zero, their energies agreed within 0.13 meV per atom in nine of ten, but about one magnetic run in fifty ended in another state."}, "notes": ["The moments are spins alone, and a site's is that within a sphere whose radius is about 0.4 of its atom's shortest bond.", "A label such as O2 counts that element's sites, in the structure's order.", "r²SCAN puts Eu's filled 4f levels too high, which narrows the gap of a compound of divalent Eu or closes it, and its volume can be 5% too small. It also binds trivalent Eu too weakly, by about 0.6 eV for each Eu atom beyond its usual error, in our test against measurement.", "Beside the open 4f shell of trivalent Ce, Eu or Yb, the gap in r²SCAN usually opens at the 4f levels, and was 4 to 8 times too narrow in our tests on five oxides."], "caution": "Some of these results are doubtful; see the notes after them.", "structure": {"cell": {"a": 9.778, "b": 3.904, "c": 10.104, "beta": 106.62}, "sites": [["Eu", "4i", 0.2209, 0, 0.2043], ["Ti", "4i", 0.3803, 0, 0.5658], ["O", "4i", 0.168, 0, 0.4389], ["O", "4i", 0.3521, 0, 0.7411], ["O", "4i", 0.4233, 0, 0.3794], ["Cl", "4i", 0.112, 0, 0.9017]], "relaxed_in": "r²SCAN", "starting_structure": "a calculated one from the Materials Project"}, "values": {"magnetic_order": "ferromagnetic", "kind_of_order_is_decided_in_this_method": false, "net_moment_μB_per_formula_unit": 6.0, "magnetisation_T": 0.76, "site_moments_μB": {"Eu": 5.92, "O2": -0.07, "Cl": -0.04}, "list_of_orders": [{"order": "parallel spins", "energy_meV_per_magnetic_atom": 0}, {"order": "spins opposed in none of the Eu–Eu pairs at 3.90 Å, all at 4.75 Å, all at 5.05 Å and none at 6.16 Å", "energy_meV_per_magnetic_atom": 0.2}, {"order": "spins opposed in none of the Eu–Eu pairs at 3.90 Å, none at 4.75 Å, none at 5.05 Å and all at 6.16 Å", "energy_meV_per_magnetic_atom": 0.7}, {"order": "spins opposed in none of the Eu–Eu pairs at 3.90 Å, all at 4.75 Å, all at 5.05 Å and all at 6.16 Å", "energy_meV_per_magnetic_atom": 0.9}, {"order": "spins opposed in all of the Eu–Eu pairs at 3.90 Å, half at 4.75 Å, none at 5.05 Å and half at 6.16 Å", "energy_meV_per_magnetic_atom": 4.3}]}, "ground_state": {"method": "r²SCAN", "program": "dft", "energy_above_hull_meV_per_atom": 0}, "notes_on_the_results": {"notes": ["By their coarse meshes of k-points, the list's energies can be several meV off.", "Its Eu has a moment of about 6 μB, which marks it as trivalent, or nearly so. The real trivalent ion has no moment in its ground state, since its orbital moment, which is left out here, cancels its spin. r²SCAN also puts its one empty majority-spin 4f level at or just above the Fermi level, which closes any real gap or makes it far too narrow.", "The magnetic order is undecided, since the lowest states are too close to rank with confidence. One of them has opposed spins and no net moment, and the values are for another.", "This is the lowest state found from 13 collinear starts. The list's distances and energies, per Eu, are from rougher runs with fewer k-points, on the structure relaxed from parallel spins. With the full k-points, and relaxed only where that promised a gain, the best other state lies 0.2 meV per Eu higher. The gap depends on the order: in r²SCAN and on the same k-points, another state, with opposed spins and no net moment, has a gap that is 0.06 eV wider. In the rougher runs, an opposed order at +3.0 meV per Eu has a gap in r²SCAN that is 0.21 eV wider than parallel spins'. The list leaves out further states, from +1.5 up."]}}